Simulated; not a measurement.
{"property": "core-level binding energies and their shifts (XPS)", "surface": "hydroxylated anatase TiO₂(001), with 4.7 terminal OH per nm²", "species": "SiMe2(NMe2)2 (bis(dimethylamino)dimethylsilane), after a reaction on the surface. It has become C6H19N2Si (with H from the slab, with no bond to the surface). Within the slab 1 O–H bond opened.", "structure_from": "r²SCAN+rVV10 in our DFT code relaxed it, after a search with a learned potential. That search was for the whole adsorbate and met this product on the way, so other products may lie lower, and the barrier to it wasn't calculated. In that functional it lies at -1.42 eV from the clean slab and the free adsorbate.", "series": ["Core levels of the products of the adsorption of SiMe2(NMe2)2 on hydroxylated crystalline oxides, changing the oxide"], "slab": "The slab was cut from the bulk crystal, with 4 trilayers, of which the lowest 2 are held. Split water has opened every third row of its Ti–O–Ti bridges, at places that were sought with the learned potential PET-MAD and ranked in r²SCAN+rVV10. Its back has the same ending, which is held too. Here its cell has 30 H, 78 O, 36 Ti, Si, 6 C and 2 N in all, on 1.28 nm², which makes 0.78 of the added species per nm². The spacing of the opened rows is this cell's, and the slab leaves out the real clean face's reconstruction. One OH in six gives no hydrogen bond.", "definition": "A binding energy is the energy that takes one electron out of that atom's core shell, with the other electrons relaxed and the nuclei held, as in the main line of an X-ray photoelectron spectrum (XPS). It counts from the clean face's vacuum level, with the substrate's own lines held where they are on the clean face, as spectra are aligned in practice. A measured spectrum counts from the sample's Fermi level, and so lies several eV lower, so it's the distances between the lines here, the substrate's included, that compare with one. A shift is this line less the other, so that a positive one is a higher binding energy. Its initial-state part is the change in the depth of the shell's Kohn–Sham level without a hole, and its final-state part is the rest, which is negative where the hole is better screened. Satellites, multiplets and vibrations are left out.", "method": "Plane-wave PAW DFT in VASP 6.6.1, in r²SCAN, HSE06 and PBEsol, all on that one structure, with a cutoff of 450 eV, real-space projectors, Gaussian smearing of 0.05 eV, a shifted 2×2 mesh, and the Coulomb kernel cut off across the vacuum. The PAW files are H, O, Ti_sv, Si_GW, C and N_GW. Each energy is the difference of two self-consistent total energies, with and without the hole (ΔSCF). The hole is spherical and has no spin, and the rest of the core is frozen. The runs have no spin. The electron leaves the slab. Our own classical correction turns the thin slab, with a hole in every cell, into a thick solid with one hole. It treats the hole as a charge in a layered dielectric (after Komsa and Pasquarello, Phys. Rev. Lett. 110, 095505, 2013), whose permittivity is the slab's own answer to a field in r²SCAN. With a hole the bands' fillings are held, with few or no empty bands, so VASP's warnings of too few bands and of their order are expected. The energy is minimised until a step gains under 3 meV, or for at most 16 steps (twice, if those still gain over 30), in PBEsol from the ground state's orbitals, and then in each other functional from the last one's. That aims at the state which grows out of the ground state, though where the hole pulls an empty level down, electrons can drift into it. HSE06 took one point of that mesh, plus r²SCAN's change from there to the whole mesh. Charges are Bader's, from critic2, and count the hole's own. They're only a rough guide to a shift, since a hole makes its atom's basin swell, and the border between two atoms of one element moves easily. So a species' gain of Bader electrons overstates what the hole draws from the slab, most of all where its atom is bonded to the surface. A bond here is a distance within about 0.4 Å of the sum of two covalent radii. For H that is 0.3 Å, so a line's fragment may be named without an H that bridges to the surface.", "scale": "The calculation gives only differences, so each functional is made to match one measured line of each element, which no shift depends on: Si 2p3/2 at 107.1 eV in SiH4 gas (our estimate from the 107.3 eV that Ozaki et al., 2016 give for Si 2p, which we take for the doublet's centre); N 1s at 405.52 eV in NH3 gas (as given by Jana and Herbert, 2023); C 1s at 290.84 eV in CH4 gas (as given by Wang and Chong, 2025); O 1s at 539.9 eV in H2O gas (as given by Ozaki et al., 2016); Ti 2p3/2 at 453.8 eV from the Fermi level in titanium (as given by the X-Ray Data Booklet), with HSE06 made to match r²SCAN on TiCl4 gas instead. ", "known_errors": "Our lab check was on OH, water and small molecules on oxides, half of them on TiO₂. r²SCAN missed 14 measured shifts between two lines of one element in one sample by 0.30 eV on average, or 11% of their mean size (HSE06 by 0.31 eV and PBEsol by 0.29 eV), and by 1.1 at most, and had the right sign in 14 of the 14 of 0.2 eV or more. It missed 4 distances between lines of unlike elements by 0.34 eV on average, or 0.16% (HSE06 by 0.26 eV and PBEsol by 0.53 eV), and by 0.5 at most. That met our own marks. It had no case like this one, with such a species on this sort of substrate, so these values' errors may be larger. The scale of Ti is set in a metallic crystal, and carries over to other materials less well. On such scales r²SCAN's binding energies of gases were off from measurements by -0.1 to +0.1 eV for Sn, -1.2 to -0.3 eV for Ti, -1.1 to -0.3 eV for Cr, +0.3 to +0.4 eV for Fe and +0.2 to +0.9 eV for Co (at most 0.3%), and no other element was tested. A distance between such a line and another element's has that error too, and shifts between like compounds should be surer. On the molecules by which we chose the PAW files, r²SCAN's shifts differed on average from those of all-electron PySCF, whose whole core relaxes, by 0.18 eV for Si (7%; 6 molecules; 0.11 eV in the final-state part alone), 0.04 eV for N (1%; 8 molecules; 0.02 eV in the final-state part alone), 0.05 eV for C (1%; 10 molecules; 0.03 eV in the final-state part alone), 0.03 eV for O (2%; 8 molecules; 0.05 eV in the final-state part alone) and 0.09 eV for Ti (3%; 3 molecules; 0.10 eV in the final-state part alone). In tests on a few insulators and semiconductors, a line moved by 0.03 eV on average and 0.16 at most with the holes twice as far apart, at the same coverage (21 holes, in PBEsol); by 0.03 eV on average and 0.10 at most with a thicker slab (9 holes, in PBEsol); by 0.01 eV on average and 0.08 at most with a finer k-mesh (15 holes, in PBEsol); by 0.03 eV on average and 0.13 at most with a cutoff of 600 eV and exact projectors (9 holes, in r²SCAN). Between our thin slabs of one compound, the distance of the substrate's own lines from each other varies by up to about 0.4 eV (0.7 in SrTiO₃). No shift of a surface species from a free molecule was checked against measurements, and such a one also has the error of the face's vacuum level. The lines are for this coverage, and include the field of the species in the other cells. In three PBEsol tests outside metals, a quarter of the coverage moved a line by 0.14 to 0.37 eV, or 14 to 27% of the species' change to the vacuum level. A line also depends on its structure: bonds 0.02 Å shorter moved one molecule's Hf 4f by 0.22 eV.", "substrate": {"about": "Its own lines are of a hole on one atom near the clean slab's middle, which is only 5 Å under its outermost atoms, moved by their initial-state shifts to the mean of that element's atoms there.", "binding_energy_eV": {"Ti 2p3/2": {"r²SCAN": 463.5, "HSE06": 463.84, "PBEsol": 463.03}, "O 1s": {"r²SCAN": 535.65, "HSE06": 535.76, "PBEsol": 535.69}}, "standard_deviation_of_those_atoms'_levels_in_r²SCAN_eV": {"Ti": 0.06, "O": 0.12}, "electronic_permittivity_in_the_slab's_middle_in_r²SCAN": 5.6, "change_of_the_vacuum_level_from_the_clean_face's_in_r²SCAN_eV": -1.62}, "lines": [{"line": "Si 2p3/2", "atom": "Si1", "which_is": "Si in C6H19N2Si (which has no bond to the surface), bonded to 2 N and 2 C", "atoms_like_it_with_itself": 1, "bond_lengths_ang": {"N": [1.69, 1.86], "C": [1.85, 1.86]}, "height_over_the_clean_face's_outermost_heavy_atom_ang": 3.2, "binding_energy_eV": {"r²SCAN": 107.41, "HSE06": 107.51, "PBEsol": 107.31}, "shifts": [{"from": "free SiMe2(NMe2)2's Si bonded to 2 N and 2 C", "eV": {"r²SCAN": 1.47, "HSE06": 1.53, "PBEsol": 1.4}, "initial-state_part_in_r²SCAN_eV": 2.33, "final-state_part_in_r²SCAN_eV": -0.86}], "in_r²SCAN": {"bader_charge_without_and_with_the_hole_e": [2.91, 2.34], "species'_gain_of_bader_electrons_with_the_hole": 0.07, "correction_for_the_hole's_images_already_included_eV": 3.17}}, {"line": "N 1s", "atom": "N2", "which_is": "N in C6H19N2Si (which has no bond to the surface), bonded to H, 2 C and Si", "atoms_like_it_with_itself": 1, "bond_lengths_ang": {"H": [1.08], "C": [1.49, 1.49], "Si": [1.86]}, "hydrogen_bonds": ["donated to O, 1.52 Å from the H"], "height_over_the_clean_face's_outermost_heavy_atom_ang": 2.1, "binding_energy_eV": {"r²SCAN": 406.32, "HSE06": 406.43, "PBEsol": 406.34}, "shifts": [{"from": "free SiMe2(NMe2)2's N bonded to 2 C and Si", "eV": {"r²SCAN": 2.66, "HSE06": 2.75, "PBEsol": 2.53}, "initial-state_part_in_r²SCAN_eV": 3.72, "final-state_part_in_r²SCAN_eV": -1.06}], "in_r²SCAN": {"bader_charge_without_and_with_the_hole_e": [-1.45, -1.33], "species'_gain_of_bader_electrons_with_the_hole": 0.11, "correction_for_the_hole's_images_already_included_eV": 3.02}}, {"line": "C 1s", "atom": "C3", "which_is": "C in C6H19N2Si (which has no bond to the surface), bonded to 3 H and N", "atoms_like_it_with_itself": 1, "bond_lengths_ang": {"H": [1.09, 1.09, 1.1], "N": [1.46]}, "height_over_the_clean_face's_outermost_heavy_atom_ang": 1.8, "binding_energy_eV": {"r²SCAN": 291.13, "HSE06": 291.18, "PBEsol": 291.04}, "shifts": [{"from": "free SiMe2(NMe2)2's C bonded to 3 H and N", "eV": {"r²SCAN": 0.09, "HSE06": 0.13, "PBEsol": 0.03}, "initial-state_part_in_r²SCAN_eV": 1.14, "final-state_part_in_r²SCAN_eV": -1.05}], "in_r²SCAN": {"bader_charge_without_and_with_the_hole_e": [0.36, -0.76], "species'_gain_of_bader_electrons_with_the_hole": 0.06, "correction_for_the_hole's_images_already_included_eV": 3.01}}, {"line": "C 1s", "atom": "C4", "which_is": "C in C6H19N2Si (which has no bond to the surface), bonded to 3 H and N", "atoms_like_it_with_itself": 3, "bond_lengths_ang": {"H": [1.09, 1.09, 1.09], "N": [1.49]}, "height_over_the_clean_face's_outermost_heavy_atom_ang": 2.0, "binding_energy_eV": {"r²SCAN": 291.98, "HSE06": 292.05, "PBEsol": 291.87}, "shifts": [{"from": "free SiMe2(NMe2)2's C bonded to 3 H and N", "eV": {"r²SCAN": 0.94, "HSE06": 1.0, "PBEsol": 0.85}, "initial-state_part_in_r²SCAN_eV": 1.99, "final-state_part_in_r²SCAN_eV": -1.05}], "in_r²SCAN": {"bader_charge_without_and_with_the_hole_e": [0.24, -0.8], "species'_gain_of_bader_electrons_with_the_hole": 0.07, "range_of_the_like_atoms'_initial-state_shifts_from_this_one_eV": [-0.3, 0.09], "correction_for_the_hole's_images_already_included_eV": 3.01}}, {"line": "N 1s", "atom": "N5", "which_is": "N in C6H19N2Si (which has no bond to the surface), bonded to 2 C and Si", "atoms_like_it_with_itself": 1, "bond_lengths_ang": {"C": [1.45, 1.46], "Si": [1.69]}, "height_over_the_clean_face's_outermost_heavy_atom_ang": 2.8, "binding_energy_eV": {"r²SCAN": 404.65, "HSE06": 404.74, "PBEsol": 404.75}, "shifts": [{"from": "free SiMe2(NMe2)2's N bonded to 2 C and Si", "eV": {"r²SCAN": 1.0, "HSE06": 1.06, "PBEsol": 0.93}, "initial-state_part_in_r²SCAN_eV": 1.9, "final-state_part_in_r²SCAN_eV": -0.9}], "in_r²SCAN": {"bader_charge_without_and_with_the_hole_e": [-1.59, -1.34], "species'_gain_of_bader_electrons_with_the_hole": 0.06, "correction_for_the_hole's_images_already_included_eV": 3.13}}, {"line": "C 1s", "atom": "C6", "which_is": "C in C6H19N2Si (which has no bond to the surface), bonded to 3 H and Si", "atoms_like_it_with_itself": 1, "bond_lengths_ang": {"H": [1.09, 1.09, 1.09], "Si": [1.85]}, "height_over_the_clean_face's_outermost_heavy_atom_ang": 2.8, "binding_energy_eV": {"r²SCAN": 290.45, "HSE06": 290.52, "PBEsol": 290.46}, "shifts": [{"from": "free SiMe2(NMe2)2's C bonded to 3 H and Si", "eV": {"r²SCAN": 0.88, "HSE06": 0.92, "PBEsol": 0.82}, "initial-state_part_in_r²SCAN_eV": 1.77, "final-state_part_in_r²SCAN_eV": -0.89}], "in_r²SCAN": {"bader_charge_without_and_with_the_hole_e": [-0.81, -1.44], "species'_gain_of_bader_electrons_with_the_hole": 0.06, "correction_for_the_hole's_images_already_included_eV": 3.13}}, {"line": "C 1s", "atom": "C7", "which_is": "C in C6H19N2Si (which has no bond to the surface), bonded to 3 H and Si", "atoms_like_it_with_itself": 1, "bond_lengths_ang": {"H": [1.09, 1.09, 1.09], "Si": [1.86]}, "height_over_the_clean_face's_outermost_heavy_atom_ang": 4.9, "binding_energy_eV": {"r²SCAN": 291.01, "HSE06": 291.08, "PBEsol": 291.0}, "shifts": [{"from": "free SiMe2(NMe2)2's C bonded to 3 H and Si", "eV": {"r²SCAN": 1.44, "HSE06": 1.49, "PBEsol": 1.37}, "initial-state_part_in_r²SCAN_eV": 2.14, "final-state_part_in_r²SCAN_eV": -0.7}], "in_r²SCAN": {"bader_charge_without_and_with_the_hole_e": [-0.68, -1.38], "species'_gain_of_bader_electrons_with_the_hole": 0.06, "correction_for_the_hole's_images_already_included_eV": 3.37}}, {"line": "O 1s", "atom": "O8", "which_is": "surface O bonded to Ti", "atoms_like_it_with_itself": 1, "bond_lengths_ang": {"Ti": [1.71]}, "hydrogen_bonds": ["accepted from O, 1.50 Å from the H", "accepted from N, 1.52 Å from the H"], "height_over_the_clean_face's_outermost_heavy_atom_ang": -0.2, "binding_energy_eV": {"r²SCAN": 535.24, "HSE06": 535.22, "PBEsol": 535.34}, "shifts": [{"from": "the substrate's own line", "eV": {"r²SCAN": -0.41, "HSE06": -0.53, "PBEsol": -0.34}, "initial-state_part_in_r²SCAN_eV": -0.73, "final-state_part_in_r²SCAN_eV": 0.32}], "in_r²SCAN": {"bader_charge_without_and_with_the_hole_e": [-1.09, -0.68], "correction_for_the_hole's_images_already_included_eV": 2.6}}], "agreement_of_the_functionals": {"shifts_whose_sign_they_agree_on": 7, "shifts_whose_sign_they_disagree_on": 0, "other_shifts_within_0.1_eV_of_zero_in_one_or_more": 1, "their_mean_span": "0.14 eV, or 13% of the shifts' mean size"}, "clean_face's_top_atoms'_binding_energies_in_r²SCAN_eV": ["O bonded to H and Ti, 0.1 Å deep: 536.17", "O bonded to H and Ti, 0.1 Å deep: 536.97", "O bonded to 2 Ti, 0.9 Å deep: 535.73", "O bonded to 3 Ti, 1.9 Å deep: 535.79", "O bonded to 3 Ti, 3.5 Å deep: 535.63"], "structure": {"about": "In Å, with z along the outward normal. The atoms with lines are numbered, and the rest of the species and the slab's nearest atoms follow.", "cell_ang": [[11.325, 0.0, 0.0], [0.0, 11.325, 0.0], [0.0, 0.0, 27.0]], "atoms": ["Si1 0.00 0.00 0.00", "N2 -1.49 0.38 -1.05", "C3 1.68 -1.67 -1.44", "C4 -2.43 -0.77 -1.19", "N5 0.64 -1.51 -0.43", "C6 1.17 1.38 -0.38", "C7 -0.66 0.00 1.74", "O8 -0.43 0.85 -3.38", "H -1.08 0.55 -2.03", "H 0.80 2.34 -0.02", "H 2.14 1.19 0.08", "H 1.33 1.46 -1.46", "H 0.11 -0.35 2.43", "H -1.53 -0.65 1.87", "H -0.95 1.00 2.05", "C 0.09 -2.78 0.01", "H 1.28 -2.18 -2.33", "H 2.08 -0.72 -1.76", "H 2.50 -2.27 -1.05", "H -0.36 -3.33 -0.83", "H -0.68 -2.63 0.77", "H 0.88 -3.40 0.44", "C -2.22 1.62 -0.68", "H -1.51 2.45 -0.64", "H -2.71 1.50 0.28", "H -2.96 1.84 -1.45", "H -1.90 -1.59 -1.68", "H -3.27 -0.47 -1.81", "H -2.79 -1.08 -0.21", "H -0.31 2.35 -3.35", "Ti -0.44 -0.23 -4.70", "H -4.25 2.38 -3.26", "O -4.58 0.82 -3.35", "O -0.49 -1.95 -4.02", "O -0.19 3.36 -3.31", "H 2.00 3.29 -3.14", "O -4.15 3.37 -3.23", "O 3.60 0.81 -3.34", "O 3.34 -1.95 -4.07", "O -2.37 -0.03 -5.17", "H 3.39 1.79 -3.30", "O 1.47 -0.08 -5.18", "O -4.18 -1.95 -4.09", "H -5.53 0.84 -3.16", "O 2.95 3.29 -3.34", "Ti -4.22 -0.30 -4.80", "O 1.44 -3.56 -5.23", "Ti 3.35 -0.27 -4.75", "Ti -0.45 -3.56 -4.86", "O -0.45 0.22 -6.70", "Ti 3.33 -3.57 -4.89"]}, "run_times": ["the ground state of a slab in VASP, in PBEsol and then r²SCAN, with its answer to a field (153 atoms): 2,691 s on 16 vCPUs (AMD EPYC).", "the ground state of a slab in VASP, in PBEsol and then r²SCAN and then HSE06 (153 atoms): 3,682 s on 16 vCPUs (Intel Xeon).", "a core hole of a slab in VASP, in PBEsol and then r²SCAN, 8 runs (153 atoms): 632 to 1,072 s each on 16 vCPUs (AMD EPYC, Intel Xeon).", "a core hole of a slab in VASP, in PBEsol and then r²SCAN and then HSE06, 8 runs (153 atoms): 2,368 to 3,345 s each on 16 vCPUs (AMD EPYC, Intel Xeon)."]}